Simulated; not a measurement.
{"formula": "Sc5MgAs6", "space_group": "C2/m", "property": "optical response and colour of a metal", "method": {"name": "r²SCAN", "program": "dft", "known_error": "In our tests on 21 metals, its reflectance near 633 nm missed the measured one by 4 percentage points in the median, but by 19 to 28 in copper, TiN and AuAl₂, and in an earlier test by 38 in VN."}, "notes": ["The spectrum is that of independent particles, without local fields or spin–orbit coupling. The free electrons' damping isn't calculated, but taken as 0.1 eV. The transitions between bands are smeared by 0.1 eV, and their lifetimes, which would smooth peaks and dips, are left out.", "A reflectance is a flat surface's at normal incidence, and the colour is that of its mirror reflection in daylight. They and ε are means over polarisations. The film is free-standing and has that mean ε, and the sunlight is AM1.5G. The sphere is far smaller than the wavelength, and a value for a range is a mean over photon energy. The dip is the lowest clear local minimum from 390 to 750 nm, and its place is only rough.", "The lowest plasmon is taken as the first energy at which ε₁ rises through zero with an ε₂ under 2, or under 5 if that zero is sharp. The strongest peak of energy loss can lie far higher. Over 8 eV ε₁ often grazes zero, so the plasmon can be many eV wide, and another zero could have counted. Its energy hasn't been tested against measurement."], "structure": {"cell": {"a": 6.718, "b": 11.649, "c": 6.719, "beta": 109.57}, "sites": [["Sc", "2a", 0, 0, 0], ["Sc", "4g", 0, 0.334, 0], ["Sc", "4h", 0, 0.1671, 0.5], ["Mg", "2d", 0, 0.5, 0.5], ["As", "4i", 0.2472, 0, 0.7523], ["As", "8j", 0.2477, 0.1683, 0.2489]], "relaxed_in": "r²SCAN", "starting_structure": "a calculated one from the Alexandria database"}, "values": {"unscreened_plasma_energy_of_free_electrons_eV": 2.91, "polarisation_of_plasmon_and_onset": "none, as they are those of the mean ε", "lowest_plasmon_eV": 17.15, "interband_onset_eV": 0.42, "reflectance_percent": {"450 nm": 39, "550 nm": 36, "633 nm": 39, "650 nm": 39}, "permittivity_at_633_nm": {"ε1": 6.4, "ε2": 12}, "dip_in_reflectance": {"wavelength_nm": 530, "reflectance_percent": 36}, "interband_ε2": {"0.5 eV": 4.4, "0.75 eV": 22, "1 eV": 7.6, "1.25 eV": 10, "1.5 eV": 15, "2 eV": 11, "3 eV": 13, "5 eV": 8.1}, "colour_CIELAB": {"L*": 67, "a*": 3, "b*": -2, "C*": 3}, "sunlight_absorbed_by_an_opaque_piece_percent": 59, "daylight_through_a_10_nm_film_percent": 38, "width_of_hyperbolic_range_eV": 0.0, "absorption_of_a_small_sphere_in_water_um2_per_um3": {"400 to 700 nm": 13, "700 to 1350 nm": 6.2}, "mean_interband_ε2_from_800_to_2500_nm": 13}, "ground_state": {"method": "r²SCAN", "program": "dft", "energy_above_hull_meV_per_atom": 57, "magnetic_order": "none"}, "notes_on_the_results": {"notes": ["The mean ε₁ first rises through zero at 0.51 eV, but with an ε₂ of 11 that is too damped to count as a plasmon. The lowest zero that is sharp, or has little loss, is the plasmon at 17.15 eV.", "Up to 8 eV, the mean ε₂ of the transitions between bands has local peaks of 23 at 0.8 eV, 15 at 1.5 eV and 13 at 3.0 eV. It first reaches 1 at 0.42 eV. A clear window, in which it stays under 1 just above the plasmon, is looked for only where the plasmon lies under 5 eV.", "Between 0.5 and 5 eV, a small sphere of it in water absorbs with its most prominent peak at 1.00 eV, where its cross-section for each volume is 11 μm² per μm³ and ε is 0.44 + 7.2i for the polarisation that absorbs most. By 5 eV that cross-section has risen further, to 58. The sphere's plasmon needs ε₁ near −3.5 and a small ε₂.", "From 4.45 eV to 4.57 eV, ε₁ is negative for one polarisation and positive for another, and that is the widest of several such stretches. But to count as hyperbolic it has to be larger in size than ε₂ in both, and no such range is 0.05 eV wide. Within that stretch it comes nearest at 4.52 eV, where ε is −0.34 + 10i at 32° from c and 0.44 + 11i along b."]}, "run_times": {"this_property": ["r²SCAN single point with independent-particle optics (12 atoms, 294 k-points, 174 bands, k·p interpolation between the k-points): 67 s on 16 vCPUs (AMD EPYC)."]}}